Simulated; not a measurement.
{"material": "amorphous SiO₂/largely crystalline HfO₂ with an oxide layer of 50% Na and 50% Nb", "family": "dipole layers between amorphous silica and largely crystalline hafnia", "design": {"dopant": "Na", "codopant": "Nb", "share": 50}, "added_cations_1e14_per_cm2": {"Na": 3.63, "Nb": 3.63}, "method": "Learned potentials made this structure. NEP89 quenched the two films, and PET-MAD relaxed them, and then, with every mass set to 25 u, melted the middle of the stack at 5000 K, held it at 3200 K for 4.5 ps, cooled it to 1400 K in 9 ps and then to 100 K, and relaxed it. r²SCAN at 500 eV (PAW, Γ point, dipole correction) then relaxed it for up to 12 steps, towards 0.12 eV/Å. Atoms tagged 0 stayed where the potentials put them, and those tagged 2 moved as one body. The undoped stacks' and crystalline oxides' values were calculated beforehand in the DFT code, with the same PAW files. A threshold shift is the vacuum step of a blank, which is the same stack with a layer of HfO₂, less this stack's.", "check_against_measurements": "This method missed its check: for six elements, differences between mean shifts were 0.32 V off, where 0.25 was allowed and predicting no change gives 0.44. That supports a large change's direction, and not its size. The other quantities are unchecked. No measured shift was compared for Na. No measured shift was compared for Nb.", "limits": "There is no silicon channel, gate metal or fixed charge, and the layer was put at the interface by hand. The potentials have no explicit long-range electrostatics. PET-MAD's energies favour large dipoles more than r²SCAN's do, so it probably exaggerates differences between layers. The slab's free faces can set its gap. The melt's height is fixed by an assumed volume for each oxide, which the added thickness mostly repeats.", "note": "This is one small glass. Its step scatters from glass to glass by 0.6 to 1.2 V, depending on the layer, so only the mean of many is a prediction. A state's shares are as the DFT code divides it among the atoms, and another division would give other shares.", "zero_of_the_shifts": "The blank only adds HfO₂ to HfO₂, which should shift nothing, yet its vacuum step lies 0.26 ± 0.05 V from that of the stack with no layer, for an unknown cause. So the zero of these shifts is unsure by about that much, and those from the blank were mostly more negative than the measured ones.", "threshold_shift_of_all_cells_V": {"mean": -1.181, "standard_error": 0.086, "cells": 126, "mean_from_the_stack_with_no_layer": -0.92}, "r2SCAN": {"vacuum_step_hafnia_less_silica_eV": -1.589, "slab_gap_eV": 1.83, "highest_filled_state_shares": {"O": 0.93, "Si": 0.06, "Hf": 0.0, "Nb": 0.0, "Na": 0.01}, "lowest_empty_state_shares": {"O": 0.31, "Si": 0.01, "Hf": 0.06, "Nb": 0.62, "Na": 0.0}, "threshold_shift_V": -0.019, "largest_force_left_eV_per_angstrom": 1.29, "dopants": {"Na": {"effective_coordination_number": 3.78, "oxygen_bond_angstrom": 2.397, "share_of_its_oxygens_on_Si": 0.81, "share_of_its_oxygens_on_Hf": 0.19}, "Nb": {"effective_coordination_number": 4.68, "oxygen_bond_angstrom": 1.926, "share_of_its_oxygens_on_Si": 0.35, "share_of_its_oxygens_on_Hf": 0.65}}, "Si_O_Si_bridges": 43, "oxygens_on_one_Si": 12, "O_O_bonds": 0}, "structure_from_the_learned_potentials": {"cell_angstrom": [10.5, 10.5, 29.0], "elements": "O O O Si O Si O Si O O O Si Si O Si O Si O O Si O O O Si Si O O O Si Si O Si O Si O Si O Si O Si O O Si O Si O O O O Si O O O O O O O O O O Si O Si O Si O O O O O Si O Hf Hf O Hf O O O O O O Hf O Hf Hf O Hf O Hf O O O O O Hf Hf Hf O O Hf O Hf O O O O Hf Hf O O O Hf O O O Hf O O Hf O O O Hf O O O O O O Hf O Hf O O O Hf O O Hf O O Hf O O O O O Nb Nb O Nb O O O Na O O O O Na Na Nb Na", "tags": "11101001101000111110100100000011100101010110010010110101001111001000111022211212212212111122111211121212112121212212112221222121211121221212122111111111111111111111", "positions_angstrom": [[2.636, 5.919, 10.252], [6.933, 6.074, 17.744], [4.261, 9.582, 11.98], [3.048, 6.274, 8.695], [6.109, 6.007, 10.2], [3.704, 4.766, 6.23], [3.866, 1.414, 7.74], [5.62, 9.825, 11.049], [6.443, 8.482, 13.736], [5.513, 8.206, 5.615], [5.268, 5.464, 14.176], [8.765, 9.824, 6.548], [5.03, 0.634, 8.557], [2.208, 0.648, 5.792], [9.938, 8.692, 15.461], [4.815, 0.392, 10.102], [5.666, 7.291, 9.266], [9.906, 5.156, 13.55], [8.468, 1.592, 10.081], [8.962, 6.721, 6.739], [1.841, 5.57, 12.972], [8.94, 5.704, 8.019], [10.147, 10.12, 5.704], [2.958, 6.214, 11.89], [7.987, 1.631, 8.535], [7.657, 6.452, 5.769], [0.04, 3.918, 9.176], [5.44, 9.821, 7.666], [5.764, 9.775, 6.059], [8.961, 4.293, 8.816], [7.171, 10.34, 11.474], [8.769, 6.27, 13.778], [2.572, 3.092, 9.464], [3.611, 1.467, 6.14], [2.461, 5.691, 5.627], [7.18, 5.334, 11.251], [8.666, 0.412, 7.738], [8.736, 0.296, 11.033], [1.766, 6.825, 7.874], [0.73, 10.3, 9.323], [6.324, 6.992, 7.813], [8.273, 4.598, 10.272], [0.627, 1.376, 12.506], [6.371, 1.542, 8.608], [6.106, 6.777, 6.207], [9.82, 9.86, 10.15], [8.414, 3.063, 7.886], [5.112, 5.533, 5.804], [9.222, 7.793, 14.258], [1.471, 6.856, 6.265], [6.087, 8.557, 10.15], [0.553, 1.37, 9.037], [4.819, 0.511, 5.464], [5.316, 7.163, 16.032], [8.879, 8.308, 7.144], [0.67, 2.401, 13.805], [3.632, 4.993, 7.851], [3.628, 3.132, 5.818], [2.196, 7.882, 11.921], [1.733, 0.137, 12.591], [2.564, 9.443, 11.706], [7.954, 6.32, 12.315], [1.202, 9.896, 6.21], [1.726, 8.403, 5.73], [5.032, 4.226, 13.062], [1.096, 9.805, 7.814], [4.09, 7.516, 8.894], [7.354, 10.024, 5.731], [9.598, 0.732, 12.362], [0.789, 2.486, 11.332], [1.102, 2.737, 9.712], [10.402, 6.494, 5.997], [4.016, 9.331, 23.102], [9.273, 9.326, 23.115], [5.163, 0.578, 23.536], [2.75, 9.352, 19.37], [4.13, 0.437, 19.421], [0.237, 2.326, 21.718], [1.496, 7.644, 19.798], [5.488, 5.83, 21.718], [5.159, 4.08, 23.532], [4.377, 5.751, 18.193], [4.012, 5.827, 23.102], [8.019, 2.326, 21.532], [5.333, 7.545, 18.211], [1.354, 0.578, 22.0], [9.531, 5.739, 17.907], [0.138, 7.457, 18.106], [9.268, 7.7, 19.537], [8.147, 5.743, 19.399], [0.24, 9.327, 21.719], [8.014, 5.829, 21.531], [1.608, 0.561, 19.917], [9.535, 3.977, 19.625], [6.999, 4.064, 19.864], [1.349, 7.576, 21.996], [4.096, 2.349, 15.656], [2.767, 2.121, 19.333], [6.755, 7.531, 19.841], [2.723, 0.582, 23.475], [10.472, 0.76, 17.403], [10.416, 7.572, 23.53], [2.87, 5.983, 19.378], [5.159, 7.578, 23.533], [4.123, 2.322, 17.817], [3.66, 8.738, 14.542], [7.977, 0.578, 23.493], [2.594, 9.473, 15.998], [4.013, 2.327, 23.104], [4.023, 7.736, 19.746], [2.762, 5.824, 21.513], [6.484, 9.433, 17.976], [1.35, 4.076, 21.997], [2.768, 9.338, 21.515], [9.388, 2.517, 17.507], [5.494, 9.33, 21.723], [8.18, 2.414, 19.368], [1.514, 5.914, 17.891], [2.719, 4.079, 23.471], [9.271, 2.323, 23.114], [0.234, 5.825, 21.714], [9.265, 0.291, 18.887], [7.974, 7.578, 23.488], [6.604, 4.078, 22.014], [10.416, 4.074, 23.532], [6.891, 0.602, 19.921], [2.766, 2.325, 21.514], [4.892, 2.81, 13.828], [2.72, 7.58, 23.465], [1.354, 2.22, 17.884], [7.949, 9.308, 19.426], [5.717, 3.757, 16.179], [9.268, 5.824, 23.113], [1.239, 9.526, 17.809], [7.973, 4.077, 23.488], [8.023, 9.335, 21.532], [0.328, 4.107, 18.014], [10.42, 0.575, 23.535], [1.944, 4.051, 19.696], [6.608, 0.579, 22.017], [5.341, 0.696, 16.193], [5.493, 2.328, 21.724], [6.604, 7.579, 22.014], [3.778, 8.939, 17.55], [9.809, 10.355, 15.628], [6.846, 2.098, 17.912], [3.854, 4.616, 12.047], [9.254, 8.265, 16.876], [1.168, 4.215, 14.286], [5.561, 0.815, 18.053], [1.008, 8.304, 15.492], [6.253, 5.46, 16.047], [2.626, 0.894, 15.717], [7.834, 5.595, 14.982], [4.404, 6.954, 12.283], [0.179, 5.248, 11.263], [0.286, 4.306, 15.917], [2.03, 9.863, 10.202], [6.407, 4.199, 12.114], [2.769, 3.846, 15.131], [7.077, 9.866, 15.413], [4.464, 3.717, 10.029], [4.974, 7.563, 13.968], [8.728, 3.338, 15.363]]}, "structure_after_r2SCAN": {"cell_angstrom": [10.5, 10.5, 29.0], "elements": "O O O Si O Si O Si O O O Si Si O Si O Si O O Si O O O Si Si O O O Si Si O Si O Si O Si O Si O Si O O Si O Si O O O O Si O O O O O O O O O O Si O Si O Si O O O O O Si O Hf Hf O Hf O O O O O O Hf O Hf Hf O Hf O Hf O O O O O Hf Hf Hf O O Hf O Hf O O O O Hf Hf O O O Hf O O O Hf O O Hf O O O Hf O O O O O O Hf O Hf O O O Hf O O Hf O O Hf O O O O O Nb Nb O Nb O O O Na O O O O Na Na Nb Na", "tags": "11101001101000111110100100000011100101010110010010110101001111001000111022211212212212111122111211121212112121212212112221222121211121221212122111111111111111111111", "positions_angstrom": [[2.486, 5.865, 10.15], [7.152, 5.894, 17.224], [4.062, 9.538, 11.894], [3.048, 6.274, 8.695], [6.021, 5.862, 10.049], [3.704, 4.766, 6.23], [3.866, 1.414, 7.74], [5.63, 9.664, 11.182], [6.139, 8.854, 12.723], [5.513, 8.206, 5.615], [5.167, 5.316, 13.882], [8.765, 9.824, 6.548], [5.03, 0.634, 8.557], [2.208, 0.648, 5.792], [9.928, 8.422, 15.245], [4.902, 0.226, 10.086], [5.654, 7.256, 9.254], [9.798, 4.982, 13.083], [8.517, 1.644, 10.058], [8.962, 6.721, 6.739], [1.774, 5.55, 12.82], [8.94, 5.704, 8.019], [10.147, 10.12, 5.704], [2.878, 6.129, 11.732], [7.987, 1.631, 8.535], [7.657, 6.452, 5.769], [0.04, 3.918, 9.176], [5.44, 9.821, 7.666], [5.764, 9.775, 6.059], [8.961, 4.293, 8.816], [7.177, 10.397, 11.324], [8.664, 6.0, 13.584], [2.548, 3.064, 9.528], [3.611, 1.467, 6.14], [2.461, 5.691, 5.627], [7.066, 5.233, 11.122], [8.666, 0.412, 7.738], [8.695, 0.28, 10.927], [1.766, 6.825, 7.874], [0.669, 10.303, 9.289], [6.324, 6.992, 7.813], [8.287, 4.619, 10.259], [0.527, 1.214, 12.522], [6.371, 1.542, 8.608], [6.106, 6.777, 6.207], [9.756, 9.818, 10.061], [8.414, 3.063, 7.886], [5.112, 5.533, 5.804], [9.077, 7.542, 14.144], [1.471, 6.856, 6.265], [6.12, 8.425, 10.222], [0.514, 1.382, 9.101], [4.819, 0.511, 5.464], [5.975, 7.313, 15.318], [8.879, 8.308, 7.144], [0.456, 2.12, 13.893], [3.632, 4.993, 7.851], [3.628, 3.132, 5.818], [2.091, 7.78, 11.781], [1.612, -0.039, 12.588], [2.459, 9.352, 11.611], [7.639, 6.264, 12.278], [1.202, 9.896, 6.21], [1.726, 8.403, 5.73], [4.922, 4.049, 12.776], [1.096, 9.805, 7.814], [4.09, 7.516, 8.894], [7.354, 10.024, 5.731], [9.512, 0.624, 12.298], [0.814, 2.435, 11.449], [1.078, 2.74, 9.787], [10.402, 6.494, 5.997], [4.501, 9.186, 22.433], [9.758, 9.181, 22.445], [5.648, 0.433, 22.867], [3.187, 9.203, 18.741], [4.581, 0.258, 18.784], [0.721, 2.181, 21.048], [2.026, 7.44, 19.165], [5.973, 5.685, 21.048], [5.644, 3.936, 22.862], [4.666, 5.692, 17.102], [4.497, 5.682, 22.432], [8.504, 2.181, 20.862], [5.852, 7.545, 17.503], [1.839, 0.433, 21.33], [9.877, 5.677, 17.338], [0.542, 7.31, 17.617], [9.774, 7.56, 19.124], [8.474, 5.629, 18.759], [0.724, 9.183, 21.05], [8.499, 5.684, 20.861], [2.07, 0.415, 19.259], [9.934, 3.816, 18.989], [7.395, 3.896, 19.206], [1.834, 7.432, 21.326], [4.111, 2.067, 15.176], [3.177, 1.999, 18.74], [7.235, 7.476, 19.15], [3.208, 0.438, 22.805], [10.958, 0.751, 16.652], [10.901, 7.427, 22.86], [3.343, 5.83, 18.664], [5.643, 7.433, 22.863], [4.485, 2.175, 17.252], [3.563, 8.165, 14.174], [8.462, 0.433, 22.823], [2.574, 9.108, 15.549], [4.498, 2.182, 22.434], [4.531, 7.516, 19.023], [3.246, 5.679, 20.843], [6.856, 9.356, 17.285], [1.835, 3.931, 21.327], [3.252, 9.194, 20.845], [9.799, 2.404, 16.822], [5.979, 9.186, 21.053], [8.617, 2.221, 18.672], [1.896, 5.747, 17.322], [3.204, 3.934, 22.801], [9.756, 2.178, 22.444], [0.719, 5.68, 21.044], [9.76, 0.281, 18.231], [8.458, 7.434, 22.818], [7.089, 3.934, 21.344], [10.9, 3.93, 22.862], [7.355, 0.458, 19.221], [3.251, 2.181, 20.844], [4.813, 2.552, 13.369], [3.204, 7.435, 22.795], [1.758, 2.215, 17.305], [8.528, 9.166, 18.66], [5.717, 3.45, 15.597], [9.753, 5.679, 22.444], [1.512, 9.331, 17.367], [8.458, 3.932, 22.818], [8.508, 9.191, 20.862], [0.681, 4.014, 17.435], [10.905, 0.43, 22.865], [2.427, 3.944, 19.104], [7.093, 0.434, 21.347], [5.494, 0.507, 15.574], [5.978, 2.183, 21.054], [7.088, 7.434, 21.345], [4.025, 8.749, 16.886], [10.166, 10.021, 15.115], [7.257, 1.946, 17.185], [3.706, 4.501, 11.852], [9.294, 8.322, 16.761], [1.145, 4.024, 13.84], [5.959, 0.669, 17.403], [0.909, 7.747, 15.456], [6.07, 5.196, 15.706], [2.548, 0.563, 15.418], [7.792, 5.224, 14.723], [4.367, 6.823, 11.931], [0.139, 5.781, 10.98], [0.393, 4.413, 15.418], [1.947, 9.843, 10.155], [6.293, 4.016, 11.85], [2.734, 3.506, 14.659], [7.214, 9.894, 14.399], [4.518, 3.62, 9.805], [5.133, 7.5, 13.49], [8.776, 3.144, 14.872]]}, "run_times": ["melt and quench of 2 cells with the learned potential PET-MAD, 64 runs (164 atoms): 2,143 to 8,063 s each on 4 vCPUs (AMD EPYC, Intel Xeon).", "r²SCAN relaxation, 127 runs (164 atoms): 98 to 1,112 s each on 16 vCPUs (AMD EPYC, Intel Xeon).", "HSE06 single point, 3 runs (164 atoms): 463 to 929 s each on 16 vCPUs (AMD EPYC, Intel Xeon)."]}